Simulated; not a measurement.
{"formula": "Li3ReO4", "space_group": "P2/c", "property": "effective masses", "method": {"name": "r²SCAN without spin–orbit coupling or phonons, as the bare bands' conductivity masses, averaged over each edge's carriers at 300 K", "program": "The DFT code and BoltzTraP2 26.3.1"}, "notes": ["A carrier's mass is the harmonic mean over directions.", "The distance to the next band is the least at one k-point, among the states within 0.1 eV of the edge.", "Spin–orbit coupling on its heavy atoms can change the masses markedly.", "Coordinates of k are in the reciprocal axes of the conventional cell."], "caution": "Some of these results are doubtful; see the notes after them.", "values": {"electron_mass_mₑ": 2.2, "electron_masses_by_direction_mₑ": {"at 6° from the normal to the ab plane": 1.4, "along b": 3.0, "at 6° from a": 3.4}, "electron_density_of_states_mass_mₑ": 2.1, "effective_density_of_conduction_states_at_300_K_per_cm3": 7.5e+19, "conduction_bottom_at": "Γ", "distance_to_the_next_conduction_band_eV": 0.93, "hole_mass_mₑ": 1.1, "hole_masses_by_direction_mₑ": {"at 6° from c": 0.51, "at 6° from the normal to the bc plane": 2.6, "along b": 2.8}, "hole_density_of_states_mass_mₑ": 1.4, "effective_density_of_valence_states_at_300_K_per_cm3": 4.3e+19, "valence_top_at": "zone-boundary point k = (0, 0.5, 0)", "distance_to_the_next_valence_band_eV": 0.29}, "structure": {"cell": {"a": 5.185, "b": 5.809, "c": 4.776, "beta": 108.61}, "sites": [["Li", "2e", 0, 0.1146, 0.25], ["Li", "2e", 0, 0.6389, 0.25], ["Li", "2f", 0.5, 0.9024, 0.25], ["Re", "2f", 0.5, 0.3891, 0.25], ["O", "4g", 0.2523, 0.3667, 0.5077], ["O", "4g", 0.2734, 0.1586, 0.0173]], "relaxed_in": "r²SCAN", "starting_structure": "a calculated one from the Alexandria database"}, "ground_state": {"method": "r²SCAN", "program": "dft", "energy_above_hull_meV_per_atom": 31, "magnetic_order": "none"}, "notes_on_the_results": {"notes": ["The gap of these bands, 0.30 eV, is well under HSE06's with spin–orbit coupling, 0.97, so their edges may be other states than the real ones, or have other shapes.", "The remaining notes are on the crystal's structure and ground state.", "In r²SCAN, a gap as narrow as this crystal's is often half the real one, or less."], "on_the_method": {"known_error": "These bands' gap is far from HSE06's, which our tests don't cover, and a light band's mass can then be off by a factor of two or more."}}, "run_times": {"this_property": ["r²SCAN single point with band energies, 5 runs (16 atoms, 180 k-points): from 5 s (bands at 262 k-points) to 17 s (bands at 320 k-points) on 16 vCPUs, summing to 48 s.", "BoltzTraP2, band interpolation and Boltzmann transport (16 atoms, 4 bands, 644 irreducible k-points): 6 s on 4 vCPUs (AMD EPYC).", "Together these used 13 vCPU-minutes."]}}